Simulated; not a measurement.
{"formula": "Hf3ZrN4", "space_group": "P6_3/mmc", "property": "electric field gradients and quadrupole couplings", "method": {"name": "r²SCAN", "program": "dft", "known_error": "In our tests on 74 crystals, 83 quadrupole couplings of various elements lay typically 10% from the measured ones, and within 25% four times in five, though small ones can be far off."}, "notes": ["The gradients are for atoms at rest. Vzz is the tensor's principal value of largest size. A coupling is the size of eQVzz/h, for the isotope's tabulated quadrupole moment Q (Stone, IAEA, INDC(NDS)-0833, 2021). A site's number counts its element's sites in the structure's order.", "Spin–orbit coupling is left out, which can move the gradients at and beside Hf. In our tests it moved some heavy elements' by next to nothing, and Bi's in Bi₂Se₃ by over half."], "caution": "Some of these results are doubtful; see the notes after them.", "values": {"sites": {"Hf1": {"Vzz_1e21_V_per_m2": -1.25, "asymmetry": 0.0, "isotope": "177Hf", "quadrupole_coupling_size_MHz": 102, "highest_NQR_line_MHz": 21.8}, "Hf2": {"Vzz_1e21_V_per_m2": 0.94, "asymmetry": 0.0, "isotope": "177Hf", "quadrupole_coupling_size_MHz": 76.7, "highest_NQR_line_MHz": 16.4}, "Zr": {"Vzz_1e21_V_per_m2": 1.65, "asymmetry": 0.0, "isotope": "91Zr", "quadrupole_coupling_size_MHz": 7.03, "highest_NQR_line_MHz": 2.11}, "N1": {"Vzz_1e21_V_per_m2": -0.54, "asymmetry": 0.0, "Vzz_axis": "along c", "isotope": "14N", "quadrupole_coupling_size_MHz": 0.265, "highest_NQR_line_MHz": 0.199}, "N2": {"Vzz_1e21_V_per_m2": -0.02}}}, "structure": {"cell": {"a": 3.194, "c": 21.244}, "sites": [["Hf", "2a", 0, 0, 0], ["Hf", "4f", "1/3", "2/3", 0.6236], ["Zr", "2c", "1/3", "2/3", 0.25], ["N", "4e", 0, 0, 0.1822], ["N", "4f", "1/3", "2/3", 0.063]], "relaxed_in": "r²SCAN", "starting_structure": "a calculated one from the Alexandria database"}, "ground_state": {"method": "r²SCAN", "program": "dft", "energy_above_hull_meV_per_atom": 30, "magnetic_order": "none"}, "notes_on_the_results": {"notes": ["By Löwdin's projections, N1's p orbital along the axis of Vzz holds 1.42 electrons, and the two across it 1.42 each on average; N2's p orbital along the axis of Vzz holds 1.42 electrons, and the two across it 1.42 each on average. These counts move charge from anions to cations, so they compare only between sites with like neighbours, and to about 0.03 electron. In our tests an imbalance of under 0.2 electron followed the gradient poorly.", "At Hf1, Hf2 and Zr, a coarser mesh of k-points may change the gradient by up to a quarter, or by 0.04 × 10²¹ V/m² where it is small.", "At N2 the asymmetry comes out as 0.00, with Vzz along c, and 14N's coupling and highest NQR line as 0.011 and 0.008 MHz. Only Vzz is given as a value, and it shows only that the gradient is near zero, since in a metal so small a one may be mostly the k-mesh's noise."]}, "run_times": {"this_property": ["r²SCAN single point with electric field gradients (16 atoms, 1,200 k-points): 14 s on 16 vCPUs (AMD EPYC).", "r²SCAN single point with electric field gradients (16 atoms, 768 k-points): 32 s on 4 vCPUs (AMD EPYC).", "r²SCAN single point (16 atoms, 768 k-points): 39 s on 4 vCPUs (AMD EPYC).", "Together these used 8.5 vCPU-minutes."]}}